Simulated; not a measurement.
{"formula": "Sr3SiO5", "space_group": "I4/mcm", "property": "Seebeck coefficient against doping and temperature", "of": {"carriers": "holes"}, "method": {"name": "Boltzmann equation at a constant relaxation time, on HSE06's bands with spin–orbit coupling, as our own script fitted them to its levels and r²SCAN's", "program": "The DFT code and BoltzTraP2 26.3.1", "known_error": "In our only tests with gaps over 1 eV in r²SCAN, on three oxides and TiCoSb, whose gaps reach 2.2 eV, it fell short of all 14 measured coefficients, typically by a third."}, "notes": ["BoltzTraP2 interpolated the bands from 361 k-points that symmetry leaves distinct, and misses further points near the edges by about 3 meV.", "Each mass is that of one parabolic band with as many holes and the same conductivity or Seebeck coefficient.", "The values without an axis are for grains of all orientations side by side.", "While one sign of carrier conducts, the coefficient depends on how the relaxation time changes with energy, and not on its length. The second set of values has scattering in proportion to the density of states, which in doped crystals missed measurements by more, nearly always falling short, and sometimes had the wrong sign.", "Doping only moves the Fermi level in the static crystal's bands, which is crude at 10²¹ per cm³. Phonon drag and polarons are left out, and whether the crystal can be so doped or so heated isn't calculated.", "The remaining notes are on the crystal's structure and ground state.", "The gap in r²SCAN is typically 20 to 30% too narrow, by our tests."], "caution": "Some of these results are doubtful; see the notes after them.", "structure": {"cell": {"a": 6.868, "c": 10.816}, "sites": [["Sr", "4a", 0, 0, 0.25], ["Sr", "8h", 0.1817, 0.6817, 0], ["Si", "4b", 0, 0.5, 0.25], ["O", "4c", 0, 0, 0], ["O", "16l", 0.1331, 0.6331, 0.3421]], "relaxed_in": "r²SCAN", "starting_structure": "a calculated one from the Materials Project"}, "values": {"net_doping_per_cm3": [1e+18, 1e+19, 1e+20, 1e+21], "seebeck_coefficient_microvolt_per_K": {"300 K": [765, 567, 370, 181], "600 K": [828, 630, 431, 233], "900 K": [856, 658, 459, 260]}, "seebeck_coefficient_with_scattering_by_density_of_states_microvolt_per_K": {"300 K": [696, 498, 306, 154], "600 K": [812, 613, 416, 227], "900 K": [853, 655, 457, 260]}, "seebeck_coefficient_by_axis_microvolt_per_K": {"a": {"300 K": [767, 569, 372, 181], "600 K": [824, 625, 427, 228], "900 K": [847, 649, 450, 251]}, "c": {"300 K": [736, 538, 344, 175], "600 K": [893, 695, 498, 311], "900 K": [940, 742, 544, 346]}}, "conductivity_over_relaxation_time_1e18_per_ohm_m_s": {"300 K": [0.016, 0.16, 1.6, 15], "600 K": [0.014, 0.14, 1.4, 14], "900 K": [0.013, 0.13, 1.3, 12]}, "conductivity_over_relaxation_time_by_axis_1e18_per_ohm_m_s": {"a": {"300 K": [0.023, 0.23, 2.3, 22], "600 K": [0.02, 0.2, 2.0, 19], "900 K": [0.017, 0.17, 1.7, 17]}, "c": {"300 K": [0.0026, 0.026, 0.26, 2.1], "600 K": [0.0027, 0.027, 0.27, 2.7], "900 K": [0.0035, 0.035, 0.35, 3.7]}}, "fermi_level_below_the_valence_band_top_eV": {"300 K": [-0.16, -0.1, -0.04, 0.03], "600 K": [-0.38, -0.26, -0.14, -0.01], "900 K": [-0.61, -0.43, -0.26, -0.07]}, "conductivity_mass_in_electron_masses": {"300 K": [1.7, 1.7, 1.8, 1.8], "600 K": [2.0, 2.0, 2.0, 2.1], "900 K": [2.2, 2.2, 2.2, 2.3]}, "seebeck_mass_in_electron_masses": {"300 K": [8.2, 8.2, 8.2, 8.1], "600 K": [6.7, 6.7, 6.6, 6.4], "900 K": [5.5, 5.5, 5.5, 5.3]}, "highest_power_factor_over_relaxation_time_1e10_W_per_m_K2_s": {"300 K": 50, "600 K": 74, "900 K": 84}, "doping_at_that_power_factor_per_cm3": {"300 K": 1e+21, "600 K": 1e+21, "900 K": 1e+21}, "seebeck_coefficient_at_that_power_factor_microvolt_per_K": {"300 K": 181, "600 K": 233, "900 K": 260}, "gap_of_these_bands_eV": 5.56}, "ground_state": {"method": "r²SCAN", "program": "dft", "energy_above_hull_meV_per_atom": 11, "magnetic_order": "none"}, "notes_on_the_results": {"notes": ["The bands are r²SCAN's, corrected by a fit to HSE06's own levels at 35 k-points. Near the edges the fit misses a point that is left out of it by about 4 meV, on average.", "The bands have a gap of 5.56 eV, against a gap of 4.65 eV in r²SCAN with spin–orbit coupling.", "Within 0.3 eV of their top, the valence bands have maxima at the zone-boundary point k = (0.5, 0.5, 0) (2 valleys), at Γ (one valley, shared by 2 bands, 0.03 eV lower), at the zone-boundary point k = (0, 0, 1) (one valley, 0.07 eV lower), at Γ (one valley, 0.18 eV lower) and further off at other points. Here k is in the reciprocal axes of the conventional cell. Valleys with a barrier of under 15 meV between them count as one.", "The highest power factor is sought among the dopings of 10¹⁷ to 10²¹ per cm³ that give the coefficient the carriers' own sign, and leave the Fermi level within 0.5 eV of the gap. At 300, 600 and 900 K it is still rising at one of those limits.", "The remaining notes are on the crystal's structure and ground state.", "Another structure of this formula, a measured one (COD 4001112) in space group P4/ncc, lies 5 meV per atom below the crystal."]}, "run_times": {"this_property": ["r²SCAN+SOC single point with band energies, 9 runs (18 atoms, 75 k-points): from 10 s (bands at 5 k-points) to 44 s (bands at 64 k-points) on 16 vCPUs (AMD EPYC), summing to 4.2 min.", "Gaussian-process model of a hybrid's correction to the bands, 3 runs: 2 to 3 s each on 4 vCPUs (AMD EPYC), summing to 7 s.", "HSE06+SOC single point with band energies, 2 runs (18 atoms, 16 k-points, light settings): 77 s (bands at 12 k-points) and 1.8 min (bands at 18 k-points) on 16 vCPUs (AMD EPYC).", "BoltzTraP2, band interpolation and Boltzmann transport (18 atoms, 12 bands, 361 irreducible k-points): 7 s on 4 vCPUs (AMD EPYC).", "BoltzTraP2, band interpolation and search for valleys (18 atoms, 12 bands, 361 irreducible k-points): 3 s on 4 vCPUs (AMD EPYC).", "Together these used 2.0 vCPU-hours."]}}